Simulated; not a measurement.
{"material": "amorphous SiO₂/largely crystalline HfO₂ with an oxide layer of 50% Ca and 50% U", "family": "dipole layers between amorphous silica and largely crystalline hafnia", "design": {"dopant": "U", "codopant": "Ca", "share": 50}, "added_cations_1e14_per_cm2": {"Ca": 3.63, "U": 3.63}, "method": "Learned potentials made this structure. NEP89 quenched the two films, and PET-MAD relaxed them, and then, with every mass set to 25 u, melted the middle of the stack at 5000 K, held it at 3200 K for 4.5 ps, cooled it to 1400 K in 9 ps and then to 100 K, and relaxed it. r²SCAN at 500 eV (PAW, Γ point, dipole correction) then relaxed it for up to 12 steps, towards 0.12 eV/Å. Atoms tagged 0 stayed where the potentials put them, and those tagged 2 moved as one body. The undoped stacks' and crystalline oxides' values were calculated beforehand in the DFT code, with the same PAW files. A threshold shift is the vacuum step of a blank, which is the same stack with a layer of HfO₂, less this stack's.", "check_against_measurements": "This method missed its check: for six elements, differences between mean shifts were 0.32 V off, where 0.25 was allowed and predicting no change gives 0.44. That supports a large change's direction, and not its size. The other quantities are unchecked. No measured shift was compared for Ca. No measured shift was compared for U.", "limits": "There is no silicon channel, gate metal or fixed charge, and the layer was put at the interface by hand. The potentials have no explicit long-range electrostatics. PET-MAD's energies favour large dipoles more than r²SCAN's do, so it probably exaggerates differences between layers. The slab's free faces can set its gap. The melt's height is fixed by an assumed volume for each oxide, which the added thickness mostly repeats.", "note": "This is one small glass. Its step scatters from glass to glass by 0.6 to 1.2 V, depending on the layer, so only the mean of many is a prediction. A state's shares are as the DFT code divides it among the atoms, and another division would give other shares.", "zero_of_the_shifts": "The blank only adds HfO₂ to HfO₂, which should shift nothing, yet its vacuum step lies 0.26 ± 0.05 V from that of the stack with no layer, for an unknown cause. So the zero of these shifts is unsure by about that much, and those from the blank were mostly more negative than the measured ones.", "threshold_shift_of_all_cells_V": {"mean": -0.321, "standard_error": 0.074, "cells": 124, "mean_from_the_stack_with_no_layer": -0.041}, "r2SCAN": {"vacuum_step_hafnia_less_silica_eV": -1.966, "slab_gap_eV": 0.436, "highest_filled_state_shares": {"O": 0.94, "Si": 0.04, "Hf": 0.0, "Ca": 0.03, "U": 0.0}, "lowest_empty_state_shares": {"O": 0.09, "Si": 0.0, "Hf": 0.0, "Ca": 0.0, "U": 0.91}, "threshold_shift_V": 1.418, "largest_force_left_eV_per_angstrom": 0.293, "dopants": {"Ca": {"effective_coordination_number": 4.15, "oxygen_bond_angstrom": 2.294, "share_of_its_oxygens_on_Si": 0.79, "share_of_its_oxygens_on_Hf": 0.21}, "U": {"effective_coordination_number": 4.6, "oxygen_bond_angstrom": 2.015, "share_of_its_oxygens_on_Si": 0.11, "share_of_its_oxygens_on_Hf": 0.58}}, "Si_O_Si_bridges": 38, "oxygens_on_one_Si": 20, "O_O_bonds": 0}, "structure_from_the_learned_potentials": {"cell_angstrom": [10.5, 10.5, 30.0], "elements": "O O Si Si O O O O O Si O O O Si Si Si O O Si O Si O O Si O Si O Si O O O O O O O Si Si O Si O Si Si Si O O O Si Si O Si O O O O Si O O Si O O O O O O Si O O O O O Si O Hf O O O O Hf Hf Hf O O O O O Hf O Hf O Hf O O O O Hf Hf O O Hf O O O Hf Hf Hf O O O O Hf O O Hf O O Hf Hf O O O O O O O O Hf O Hf O O O O Hf O O O Hf Hf O Hf O O Hf O O Ca Ca O Ca O O U U O U O Ca O O O O O O O U O O O", "tags": "010111000101001111101011001110110110000000100001010000011011101101010011221212221111212121112222121211121222112221121122122111121112122122211212111111111111111111111111", "positions_angstrom": [[4.548, 9.423, 6.49], [9.834, 3.503, 9.571], [1.286, 8.733, 9.099], [0.799, 2.718, 9.902], [0.715, 5.454, 18.554], [4.204, 0.369, 10.607], [8.358, 1.677, 8.66], [8.595, 7.397, 7.953], [8.01, 4.345, 7.765], [4.672, 10.004, 14.651], [7.079, 8.586, 6.0], [9.25, 0.136, 11.165], [4.397, 6.359, 8.877], [4.321, 5.8, 7.38], [10.234, 9.242, 13.846], [5.051, 9.765, 11.481], [8.708, 8.24, 10.511], [9.411, 1.942, 18.42], [1.609, 4.653, 14.262], [0.946, 1.65, 8.642], [8.055, 7.178, 9.47], [2.76, 8.645, 8.411], [6.154, 1.662, 9.924], [5.175, 7.037, 10.15], [8.089, 6.135, 5.774], [7.242, 4.876, 6.421], [2.378, 3.311, 14.693], [4.495, 1.853, 9.992], [8.506, 6.012, 14.559], [6.336, 0.711, 5.518], [6.715, 9.751, 11.451], [4.718, 10.049, 13.021], [6.229, 2.314, 7.557], [5.365, 0.074, 17.578], [5.926, 5.492, 18.505], [0.662, 1.818, 7.031], [0.393, 9.435, 6.424], [3.767, 2.085, 8.492], [6.037, 2.273, 5.96], [2.039, 2.406, 6.455], [8.977, 3.139, 8.229], [6.831, 1.205, 8.558], [0.383, 0.17, 11.358], [0.237, 0.528, 6.125], [6.647, 10.227, 7.937], [4.456, 2.57, 5.819], [3.451, 2.866, 7.074], [8.298, 9.38, 11.555], [1.895, 8.942, 5.982], [5.695, 4.91, 16.856], [9.952, 2.892, 6.946], [6.951, 3.549, 5.448], [3.434, 4.455, 7.357], [9.718, 8.455, 5.831], [8.378, 7.651, 6.366], [5.286, 5.867, 11.239], [1.684, 4.003, 10.238], [3.227, 8.516, 6.837], [0.641, 10.183, 12.881], [1.873, 3.634, 17.293], [0.799, 1.722, 11.18], [3.613, 6.975, 6.51], [0.944, 5.412, 15.644], [4.515, 8.334, 10.908], [6.135, 9.835, 6.44], [6.493, 7.588, 9.417], [0.512, 7.299, 9.275], [2.666, 5.811, 13.802], [0.296, 9.447, 8.037], [5.799, 5.492, 6.814], [0.679, 4.7, 17.1], [1.261, 9.687, 10.422], [1.462, 0.17, 23.022], [5.297, 8.924, 22.543], [6.414, 3.727, 20.912], [0.094, 0.173, 24.495], [1.183, 3.922, 20.856], [9.3, 1.919, 24.122], [1.462, 7.17, 23.021], [9.3, 8.918, 24.125], [3.655, 8.765, 14.942], [1.232, 1.851, 19.303], [3.502, 1.844, 18.427], [1.078, 9.064, 18.892], [5.342, 7.172, 24.501], [7.443, 7.025, 18.95], [8.154, 0.169, 24.551], [2.426, 3.548, 19.286], [2.574, 1.92, 22.738], [4.941, 5.439, 20.414], [4.007, 3.469, 20.56], [8.631, 5.403, 18.841], [0.095, 7.172, 24.496], [8.154, 3.67, 24.549], [4.047, 8.918, 24.126], [6.711, 7.17, 23.027], [3.934, 7.228, 20.648], [0.047, 5.425, 22.538], [3.283, 2.363, 16.273], [7.822, 1.92, 22.739], [1.125, 7.084, 20.777], [0.378, 4.595, 13.225], [8.182, 3.533, 18.283], [1.462, 3.67, 23.022], [2.438, 0.168, 19.25], [8.154, 7.169, 24.552], [5.343, 0.171, 24.5], [7.823, 5.421, 22.738], [6.424, 6.935, 20.807], [10.125, 1.828, 20.44], [7.825, 8.919, 22.739], [5.343, 3.671, 24.501], [4.046, 5.419, 24.127], [3.289, 5.403, 19.149], [3.99, 0.3, 20.579], [4.047, 1.918, 24.128], [5.029, 8.942, 20.442], [9.752, 10.123, 15.103], [0.048, 8.924, 22.539], [5.296, 5.424, 22.544], [8.9, 9.892, 17.636], [0.094, 3.671, 24.494], [2.902, 3.67, 24.549], [1.301, 0.039, 20.971], [4.636, 3.682, 16.797], [10.32, 8.992, 20.45], [9.774, 3.921, 16.824], [6.712, 0.169, 23.028], [6.453, 0.294, 20.93], [9.194, 0.094, 20.457], [1.344, 1.026, 16.6], [2.902, 0.169, 24.55], [2.35, 7.361, 15.173], [0.047, 1.924, 22.536], [2.576, 8.92, 22.735], [9.112, 7.384, 20.168], [9.298, 5.419, 24.124], [6.711, 3.67, 23.027], [5.296, 1.925, 22.543], [2.424, 7.3, 19.072], [3.621, 8.966, 18.92], [2.901, 7.169, 24.548], [10.134, 5.448, 20.35], [2.574, 5.42, 22.737], [7.419, 7.816, 17.116], [3.307, 4.789, 11.581], [10.476, 5.643, 10.563], [8.819, 8.845, 13.043], [6.729, 4.165, 10.981], [8.053, 1.398, 16.315], [6.657, 2.219, 18.741], [7.052, 10.034, 17.369], [9.94, 1.166, 16.464], [5.309, 6.078, 15.868], [8.916, 4.207, 14.482], [8.259, 5.732, 10.135], [6.758, 7.435, 15.017], [7.774, 3.87, 12.95], [9.143, 3.592, 20.347], [4.449, 3.106, 10.957], [0.654, 8.035, 14.384], [2.334, 7.18, 17.09], [9.702, 2.48, 14.561], [4.115, 0.901, 15.246], [5.436, 1.939, 20.308], [6.148, 9.603, 15.241], [7.193, 4.248, 16.593], [6.576, 8.895, 19.218]]}, "structure_after_r2SCAN": {"cell_angstrom": [10.5, 10.5, 30.0], "elements": "O O Si Si O O O O O Si O O O Si Si Si O O Si O Si O O Si O Si O Si O O O O O O O Si Si O Si O Si Si Si O O O Si Si O Si O O O O Si O O Si O O O O O O Si O O O O O Si O Hf O O O O Hf Hf Hf O O O O O Hf O Hf O Hf O O O O Hf Hf O O Hf O O O Hf Hf Hf O O O O Hf O O Hf O O Hf Hf O O O O O O O O Hf O Hf O O O O Hf O O O Hf Hf O Hf O O Hf O O Ca Ca O Ca O O U U O U O Ca O O O O O O O U O O O", "tags": "010111000101001111101011001110110110000000100001010000011011101101010011221212221111212121112222121211121222112221121122122111121112122122211212111111111111111111111111", "positions_angstrom": [[4.548, 9.423, 6.49], [9.823, 3.501, 9.568], [1.286, 8.733, 9.099], [0.775, 2.707, 9.908], [-0.269, 5.558, 18.178], [4.176, 0.293, 10.401], [8.358, 1.677, 8.66], [8.595, 7.397, 7.953], [8.01, 4.345, 7.765], [4.158, 10.091, 14.43], [7.079, 8.586, 6.0], [9.164, 0.152, 11.116], [4.397, 6.359, 8.877], [4.321, 5.8, 7.38], [10.106, 9.174, 13.75], [4.952, 9.759, 11.385], [8.655, 8.273, 10.445], [8.57, 1.982, 18.032], [0.874, 4.559, 13.947], [0.946, 1.65, 8.642], [8.01, 7.179, 9.447], [2.76, 8.645, 8.411], [6.142, 1.677, 9.917], [5.137, 7.016, 10.164], [8.089, 6.135, 5.774], [7.242, 4.876, 6.421], [1.544, 3.171, 14.427], [4.473, 1.821, 9.955], [7.556, 5.882, 14.119], [6.336, 0.711, 5.518], [6.61, 9.741, 11.449], [4.446, 10.181, 12.846], [6.229, 2.314, 7.557], [4.471, 0.056, 17.35], [4.828, 5.614, 18.165], [0.662, 1.818, 7.031], [0.393, 9.435, 6.424], [3.767, 2.085, 8.492], [6.037, 2.273, 5.96], [2.039, 2.406, 6.455], [8.977, 3.139, 8.229], [6.831, 1.205, 8.558], [0.298, 0.166, 11.331], [0.237, 0.528, 6.125], [6.647, 10.227, 7.937], [4.456, 2.57, 5.819], [3.451, 2.866, 7.074], [8.206, 9.393, 11.488], [1.895, 8.942, 5.982], [4.638, 4.97, 16.575], [9.952, 2.892, 6.946], [6.951, 3.549, 5.448], [3.434, 4.455, 7.357], [9.718, 8.455, 5.831], [8.378, 7.651, 6.366], [5.235, 5.838, 11.249], [1.66, 3.985, 10.264], [3.227, 8.516, 6.837], [0.507, 10.194, 12.871], [0.809, 3.528, 17.018], [0.73, 1.716, 11.184], [3.613, 6.975, 6.51], [0.066, 5.268, 15.27], [4.444, 8.281, 10.938], [6.135, 9.835, 6.44], [6.446, 7.593, 9.435], [0.512, 7.299, 9.275], [2.072, 5.59, 13.545], [0.296, 9.447, 8.037], [5.799, 5.492, 6.814], [-0.266, 4.712, 16.774], [1.218, 9.692, 10.428], [0.388, 0.178, 22.656], [4.223, 8.932, 22.177], [5.368, 3.709, 20.473], [-0.98, 0.182, 24.129], [0.129, 3.968, 20.507], [8.225, 1.927, 23.756], [0.388, 7.178, 22.655], [8.225, 8.926, 23.759], [3.391, 8.672, 14.645], [0.311, 1.86, 19.099], [2.665, 1.934, 18.204], [0.072, 9.011, 18.508], [4.268, 7.181, 24.135], [6.418, 7.036, 18.658], [7.08, 0.177, 24.185], [1.424, 3.558, 19.008], [1.5, 1.928, 22.372], [3.874, 5.473, 20.087], [2.957, 3.489, 20.328], [7.578, 5.407, 18.55], [-0.979, 7.18, 24.13], [7.08, 3.678, 24.183], [2.972, 8.926, 23.76], [5.637, 7.178, 22.661], [2.875, 7.266, 20.298], [-1.027, 5.434, 22.172], [2.376, 2.268, 16.011], [6.748, 1.928, 22.373], [0.074, 7.095, 20.438], [-0.329, 4.584, 12.871], [7.214, 3.536, 17.94], [0.388, 3.678, 22.656], [1.392, 0.15, 18.795], [7.079, 7.177, 24.186], [4.268, 0.18, 24.134], [6.749, 5.429, 22.372], [5.355, 6.965, 20.478], [9.117, 1.818, 20.097], [6.751, 8.927, 22.373], [4.269, 3.68, 24.135], [2.972, 5.427, 23.761], [2.254, 5.39, 18.858], [2.942, 0.322, 20.199], [2.973, 1.926, 23.762], [3.996, 8.975, 20.072], [9.498, 10.036, 15.008], [-1.026, 8.932, 22.173], [4.222, 5.432, 22.178], [8.106, 9.931, 17.325], [-0.98, 3.679, 24.128], [1.828, 3.679, 24.183], [0.259, -0.018, 20.584], [3.565, 3.771, 16.497], [9.295, 8.999, 20.075], [8.752, 4.083, 16.54], [5.637, 0.177, 22.662], [5.379, 0.331, 20.552], [8.151, 0.108, 20.046], [0.737, 0.832, 16.677], [1.828, 0.177, 24.184], [2.225, 7.138, 14.974], [-1.027, 1.933, 22.17], [1.501, 8.928, 22.369], [8.075, 7.394, 19.858], [8.224, 5.428, 23.758], [5.636, 3.678, 22.661], [4.222, 1.933, 22.177], [1.417, 7.307, 18.736], [2.625, 8.983, 18.547], [1.827, 7.178, 24.182], [9.113, 5.48, 19.992], [1.5, 5.428, 22.371], [6.511, 7.89, 16.861], [3.266, 4.712, 11.619], [10.421, 5.627, 10.532], [8.707, 8.816, 12.948], [6.606, 4.122, 10.72], [7.375, 1.392, 15.893], [5.803, 2.083, 18.395], [6.217, 10.152, 17.202], [9.238, 1.1, 16.223], [4.223, 6.154, 15.546], [8.289, 4.164, 14.191], [8.195, 5.734, 10.11], [5.946, 7.458, 14.784], [7.225, 3.507, 12.753], [8.128, 3.566, 19.96], [4.385, 3.036, 10.957], [0.528, 7.97, 14.237], [1.656, 7.041, 16.79], [9.263, 2.499, 14.459], [3.387, 0.889, 15.002], [4.352, 1.949, 19.892], [5.627, 9.799, 15.117], [6.121, 4.316, 16.356], [5.629, 8.932, 18.941]]}, "run_times": ["melt and quench of 2 cells with the learned potential PET-MAD, 64 runs (168 atoms): 3,967 to 7,503 s each on 4 vCPUs (AMD EPYC).", "r²SCAN relaxation, 128 runs (168 atoms): 435 to 2,648 s each on 16 vCPUs (AMD EPYC, Intel Xeon).", "HSE06 single point, 4 runs (168 atoms): 721 to 2,052 s each on 16 vCPUs (AMD EPYC, Intel Xeon)."]}